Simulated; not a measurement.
{"film": "amorphous In–Ga–Zn oxide (In:Ga:Zn = 1:2:1)", "defect": "one H in an oxygen vacancy", "method": "Plane-wave PAW DFT in VASP 6.6.1, with the potentials In_d, Ga_d_GW, Zn, O and H, at 450 eV, in a periodic amorphous cell of about 72 metal atoms, made self-consistent at the one k-point (¼, ¼, ¼). Each run begins with a rough one in PBEsol, which in a charged cell gives a BRMIX warning, as it starts from neutral atoms. Every run is a single point at a structure that r²SCAN relaxed in our DFT code, in a cell that a learned potential had quenched. A defect's structure is a minimum from a search about one site. It needn't be the lowest there, nor its charge the stable one. The cell has one defect for about 100 O, and a uniform background cancels any charge. Its O are matched to the perfect film's by the least movement, which also names any vacant site, and a distance from the defect is from the nearest of that site and its H. r²SCAN and LAK are meta-GGAs, and HSE06 is a screened hybrid. A hyperfine coupling, as ESR or ENDOR sees it, is between the cell's one unpaired electron and a nucleus, with the atoms at rest, scalar relativity and no spin–orbit coupling. It has an isotropic (Fermi contact) part and a dipolar one, and its principal values include both. The core's polarisation is included for O, and left out for the metals. The nuclear g-factors are 5.586 for ¹H, −0.758 for ¹⁷O, 1.231 for ¹¹⁵In, 1.344 for ⁶⁹Ga and 0.350 for ⁶⁷Zn, from PySCF's table. An atom's spin is that within its own sphere, so the atoms' spins add up to less than one, and H's small sphere holds only about 37% of a neutral H atom's. The spread is the share of the atoms over which the spin lies, by the participation ratio of their spins' sizes. The pattern's standard deviation is that in field of all the ESR lines together, resolved splittings included, from the couplings of all the cell's In, Ga and H, taken as those isotopes, over all directions, at a g of 2 and in a much greater field. It isn't one line's width, and where one nucleus gives most of it, ESR may see separate lines. In, Ga and Zn count as bonded to O within 2.65, 2.35 and 2.5 Å, and to H within 2.45, 2.2 and 2.25, and H to O within 1.3.", "film's_making": "The film is modelled by 8 cubic, periodic and stoichiometric cells of 171 atoms, with no surface and no hydrogen of their own. A learned potential cooled each from a melt, at 10 K/ps from 1,900 to 700 K, at no pressure. r²SCAN relaxed the cells to zero pressure, though a cube keeps a shear stress of about 1 GPa, and aged them: it put a vacancy (neutral, and +2) or a proton at each O, or a hydride beside each metal atom, relaxed, undid that and relaxed again, and kept any form that was over 0.04 eV lower with no O–O or metal–metal bond. A wider search can still find lower ones. A sputtered or ALD film isn't made so, and its structure may differ.", "known_errors": "Such a form is almost never the stable one, and many sites have none. Of about 2,100, 99% lay over the mean of the two neighbouring charges in HSE06, and a neutral H atom by 1.7 to 3.2 eV. In eight small radicals in r²SCAN, each element's largest principal values were on average within 3% of those of PySCF with all electrons. In another, whose spin lies in a p orbital of O, r²SCAN's isotropic part there was 50% too large, and HSE06's 4%. At a Zn with spin in its d shell, the core's term that is left out can exceed the isotropic coupling. In six defects' cells in r²SCAN, four k-points moved the largest isotropic coupling by at most 3%, though in three the gap closed, so a larger cell, which wasn't tried, might not hold the electron so. LAK's and HSE06's values are at r²SCAN's structure, and would differ at their own. No second code has repeated a film.", "lab_check": "Against the largest principal values at ten nuclei, of interstitial Zn in ZnSe, H in CaF₂, muonium in MgO and the radicals ZnH, GaO and InO, HSE06's median miss was 5%, with eight within 30%, which passes our bars of 15% and three quarters. r²SCAN's was 5%, and LAK's 6%. But the only Ga and In among them, in GaO and InO, were 46 and 68% too small in HSE06, 30 and 44% in r²SCAN, and 10 and 12% in LAK. We found no measured coupling of a vacancy, or in a film.", "series": "Hyperfine couplings: single H atoms in oxygen vacancies in amorphous In–Ga–Zn oxide (In:Ga:Zn = 1:2:1)", "cell": {"name": "cell 1, site 136", "atoms_with_no_defect": "In18 Ga36 Zn18 O99", "side_Å": 12.86, "film's_density_g/cm³": 5.66}, "charge": "0", "hydrogen_is": "H on metal", "metals_about_the_vacant_site_in_the_perfect_film": "Ga2Zn", "atoms_within_4_Å_of_the_defect_or_described_below,_by_their_numbers_in_this_cell,_xyz_in_Å": "the vacant site: -0.60 -0.84 1.75; H 170: 0.00 0.00 0.00; Ga 48: 0.39 1.53 0.03; Ga 41: -1.81 -1.81 2.05; O 162: -0.26 -2.81 2.18; Zn 61: -1.68 1.00 1.93; Ga 42: 1.43 -2.01 1.78; O 93: 2.14 -0.60 -1.02; Ga 43: 0.83 -0.46 -2.27; O 89: -1.03 2.28 -0.84; O 151: 0.19 1.89 1.87; O 77: -0.89 -1.05 -2.31; O 97: 2.18 -0.38 1.87; O 101: -2.98 -1.97 0.62; O 143: 0.85 -0.34 4.41; Zn 69: 1.44 1.07 3.10; O 138: 1.64 2.49 -0.98; Ga 45: -2.52 1.34 -1.39; O 121: -2.84 -2.51 3.36; O 130: -3.09 1.16 0.62; O 129: -2.04 0.18 4.77; O 107: 1.69 -3.21 0.45; In 3: -2.38 -2.23 -1.39; O 116: 0.90 1.13 -3.25; Ga 46: -0.59 -0.77 5.47; O 117: -0.51 -2.58 5.13; O 166: -3.56 -0.29 -1.34; Ga 39: -4.23 -0.42 0.57; Ga 23: 3.79 0.01 0.91; O 105: -2.20 2.56 2.94; Zn 58: 2.89 -2.57 -0.86; Ga 52: -0.56 -4.83 2.22", "electrons": "one more than O²⁻, OH⁻, H⁻ and H₂ need", "energy_over_the_mean_of_the_two_neighbouring_charges'_forms_in_HSE06_in_dft,_which_is_positive_if_this_form_is_never_the_stable_one_eV": 1.62, "spin's_spread": {"r²SCAN": 0.041, "LAK": 0.041, "HSE06": 0.037}, "atom_with_the_most_spin_in_its_sphere": {"r²SCAN": "Ga 41", "LAK": "Ga 41", "HSE06": "Ga 41"}, "nuclei,_which_are_any_H_and_the_atoms_with_the_most_spin_or_contact_density": [{"nucleus": "¹H of atom 170", "neighbours_(and_how_many_O_each_metal_has)": "Ga at 1.58 Å (3 O); nearest O at 2.45 and 2.64 Å", "spin_in_s,_p_and_d": {"r²SCAN": "0.010 0.000 0.000", "LAK": "0.009 0.000 0.000", "HSE06": "0.008 0.000 0.000"}, "isotropic_coupling_MHz": {"r²SCAN": 40.6, "LAK": 37.5, "HSE06": 31.4}, "principal_values_MHz": {"r²SCAN": [37.3, 38.7, 45.7], "LAK": [34.2, 35.6, 42.5], "HSE06": [27.9, 29.2, 37.0]}}, {"nucleus": "⁶⁹Ga of atom 41", "neighbours": "O at 1.80, 1.85 and 1.86 Å; nearest metal Zn at 2.81 Å", "from_the_defect_Å": 1.59, "in_the_perfect_film": "O at 1.80, 1.84, 1.85 and 1.87 Å; nearest metal Ga at 2.90 Å", "moved_from_there_Å": 0.44, "spin_in_s,_p_and_d": {"r²SCAN": "0.076 0.107 0.012", "LAK": "0.079 0.107 0.011", "HSE06": "0.080 0.112 0.013"}, "isotropic_coupling_MHz": {"r²SCAN": 1445, "LAK": 1490, "HSE06": 1492}, "principal_values_MHz": {"r²SCAN": [1372, 1375, 1588], "LAK": [1413, 1416, 1642], "HSE06": [1415, 1419, 1640]}}, {"nucleus": "⁶⁷Zn of atom 61", "neighbours": "O at 1.93, 1.93 and 2.08 Å; nearest metal Ga at 2.81 Å", "from_the_defect_Å": 2.14, "in_the_perfect_film": "O at 1.93, 1.94, 2.01 and 2.04 Å; nearest metal Ga at 2.99 Å", "moved_from_there_Å": 0.43, "spin_in_s,_p_and_d": {"r²SCAN": "0.050 0.052 0.012", "LAK": "0.050 0.053 0.011", "HSE06": "0.052 0.053 0.010"}, "isotropic_coupling_MHz": {"r²SCAN": 225, "LAK": 216, "HSE06": 226}, "principal_values_MHz": {"r²SCAN": [213, 217, 244], "LAK": [204, 208, 237], "HSE06": [214, 217, 245]}}, {"nucleus": "¹⁷O of atom 101", "neighbours_(and_how_many_O_each_metal_has)": "Ga at 1.86 Å (3 O), Ga at 1.99 Å (6 O), In at 2.11 Å (6 O), In at 2.57 Å (5 O)", "from_the_defect_Å": 2.87, "in_the_perfect_film": "Ga at 1.87 Å (4 O), Ga at 1.98 Å (6 O), In at 2.14 Å (6 O), In at 2.48 Å (5 O)", "moved_from_there_Å": 0.18, "spin_in_s,_p_and_d": {"r²SCAN": "0.004 0.058 0.000", "LAK": "0.005 0.060 0.000", "HSE06": "0.005 0.056 0.000"}, "isotropic_coupling_MHz": {"r²SCAN": -39.2, "LAK": -41.8, "HSE06": -38.7}, "principal_values_MHz": {"r²SCAN": [-27.4, -27.7, -62.6], "LAK": [-30.2, -30.8, -64.4], "HSE06": [-27.1, -27.2, -61.8]}}, {"nucleus": "¹⁷O of atom 162", "neighbours_(and_how_many_O_each_metal_has)": "Ga at 1.85 Å (3 O), Ga at 1.91 Å (4 O), Ga at 2.04 Å (5 O)", "from_the_defect_Å": 2.05, "in_the_perfect_film": "Ga at 1.85 Å (4 O), Ga at 1.87 Å (5 O), Ga at 2.05 Å (5 O), In at 2.61 Å (6 O)", "moved_from_there_Å": 0.5, "spin_in_s,_p_and_d": {"r²SCAN": "0.004 0.042 0.000", "LAK": "0.004 0.045 0.000", "HSE06": "0.004 0.040 0.000"}, "isotropic_coupling_MHz": {"r²SCAN": -35.2, "LAK": -37.1, "HSE06": -34.8}, "principal_values_MHz": {"r²SCAN": [-26.3, -26.8, -52.5], "LAK": [-28.4, -28.6, -54.2], "HSE06": [-26.0, -26.6, -51.9]}}, {"nucleus": "⁶⁹Ga of atom 48", "neighbours": "O at 1.82, 1.87 and 1.89 Å; H at 1.58 Å; nearest metal Zn at 2.86 Å", "from_the_defect_Å": 1.58, "in_the_perfect_film": "O at 1.89, 1.91, 1.93, 1.98 and 2.02 Å; nearest metal Ga at 2.75 Å", "moved_from_there_Å": 0.78, "spin_in_s,_p_and_d": {"r²SCAN": "0.003 0.009 0.001", "LAK": "0.003 0.009 0.001", "HSE06": "0.003 0.008 0.001"}, "isotropic_coupling_MHz": {"r²SCAN": 53.2, "LAK": 59.5, "HSE06": 49.4}, "principal_values_MHz": {"r²SCAN": [46.9, 47.3, 65.4], "LAK": [53.2, 53.6, 71.8], "HSE06": [43.7, 44.2, 60.4]}}, {"nucleus": "⁶⁹Ga of atom 52", "neighbours": "O at 1.84, 1.89, 1.94, 2.04 and 2.04 Å; nearest metal Zn at 2.83 Å", "from_the_defect_Å": 4.02, "in_the_perfect_film": "O at 1.85, 1.87, 1.87, 1.94 and 2.08 Å; nearest metal Zn at 2.87 Å", "moved_from_there_Å": 0.28, "spin_in_s,_p_and_d": {"r²SCAN": "0.001 0.002 0.001", "LAK": "0.001 0.002 0.001", "HSE06": "0.001 0.002 0.001"}, "isotropic_coupling_MHz": {"r²SCAN": 27.1, "LAK": 23.5, "HSE06": 24.7}, "principal_values_MHz": {"r²SCAN": [24.9, 25.5, 31.0], "LAK": [21.0, 21.6, 27.8], "HSE06": [22.6, 23.1, 28.4]}}], "ESR_pattern's_standard_deviation_mT": {"whole": {"r²SCAN": 58.0, "LAK": 59.8, "HSE06": 59.9}, "without_the_nucleus_that_adds_most": {"r²SCAN": 4.6, "LAK": 4.1, "HSE06": 4.1}}, "run_times": ["r²SCAN single point with spin, and hyperfine couplings, in VASP (171 atoms): 2,602 s on 16 vCPUs (AMD EPYC).", "LAK single point with spin, and hyperfine couplings, in VASP (171 atoms): 2,581 s on 16 vCPUs (Intel Xeon).", "HSE06 single point with spin, and hyperfine couplings, in VASP (171 atoms): 4,381 s on 32 vCPUs (AMD EPYC)."]}